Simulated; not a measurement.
{"formula": "Sc6Co5Ru", "space_group": "Immm", "property": "plasma frequency and Fermi velocity", "method": {"name": "r²SCAN", "program": "The DFT code and BoltzTraP2 26.3.1", "known_error": "In our tests on 28 metals, its plasma frequencies missed the measured ones by 13% in the median and were mostly too high, most of all in the magnets Fe and FeSn, at 1.7 and 2.6 times the measured."}, "notes": ["BoltzTraP2 interpolated the bands from 466 irreducible k-points. The sums over the Fermi surface are at 300 K, without spin–orbit coupling, averaged over magnetic domains. The plasma frequency is Drude's, unscreened. All electrons are taken to have one mean free path λ, which isn't calculated. Correlations that make electrons heavier are left out.", "These are the figures of the magnetic order that is given, and can change much with that order.", "The remaining notes are on the crystal's structure and ground state.", "r²SCAN puts the magnetic metals Cr, Fe and Co too low in energy beside many of their compounds, so one that has been made can seem unstable, most of all where that element is among its competing phases.", "r²SCAN can give a metal moments that are too large, or that the real one lacks, and can choose the wrong order."], "caution": "The crystal's structure or ground state is in some doubt; see the notes after the results.", "structure": {"cell": {"a": 4.441, "b": 6.33, "c": 13.337}, "sites": [["Sc", "4g", 0, 0.2496, 0], ["Sc", "8l", 0, 0.25, 0.3333], ["Co", "2b", 0, 0.5, 0.5], ["Co", "4i", 0, 0, 0.167], ["Co", "4j", 0.5, 0, 0.3328], ["Ru", "2c", 0.5, 0.5, 0]], "relaxed_in": "r²SCAN", "starting_structure": "a calculated one from the Alexandria database"}, "values": {"plasma_frequency_eV": 2.61, "rms_fermi_velocity_1e5_m_per_s": 4.04, "resistivity_times_mean_free_path_1e-16_ohm_m2": 30.5, "lowest_plasma_frequency_eV": 2.11, "highest_plasma_frequency_eV": 3.0, "resistivity_times_mean_free_path_along_best_axis_1e-16_ohm_m2": 23.4, "resistivity_times_mean_free_path_along_worst_axis_1e-16_ohm_m2": 46.5}, "ground_state": {"method": "r²SCAN", "program": "dft", "energy_above_hull_meV_per_atom": 10, "magnetic_order": "antiferromagnetic"}, "notes_on_the_results": {"notes": ["The plasma frequency is 3.00 eV along b, 2.66 along c and 2.11 along a, with a root mean square of 2.61. On their own k-mesh, these sums have 0.25 states per eV and atom at the Fermi level.", "The resistivity times λ is 23.4 × 10⁻¹⁶ Ω m² along b, 29.3 along c and 46.5 along a, with a harmonic mean of 30.5.", "The remaining notes are on the crystal's structure and ground state.", "In its magnetic order, a distortion strains the crystal by up to 1.2% and shifts atoms by up to 0.02 Å, which is averaged out in the structure that is given."]}, "run_times": {"this_property": ["r²SCAN single point with band energies, 8 runs (24 atoms, 240 k-points, spin-polarised): from 94 s (bands at 72 k-points) to 3.0 min (bands at 233 k-points) on 16 vCPUs (AMD EPYC), summing to 19 min.", "BoltzTraP2, band interpolation and Boltzmann transport, 3 runs (24 atoms, 26 bands): from 5 s (72 irreducible k-points) to 8 s (466 irreducible k-points) on 4 vCPUs (AMD EPYC), summing to 19 s.", "Together these used 5.1 vCPU-hours."]}}